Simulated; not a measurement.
{"formula": "CdBeTe2", "space_group": "I-42d", "property": "point defect", "of": {"defect": "interstitial Cd"}, "method": {"name": "HSE06 supercell at one k-point, with the atoms held where r²SCAN+rVV10 left them after a search in PBEsol, and corrected for its size", "program": "VASP 6.6.1, with our DFT code for the band gap and the permittivities, and pydefect 0.10.1 for the correction"}, "notes": ["Charges from +2 to −2 were calculated, in a supercell of 48 atoms whose images lie 11.4 Å apart. There, at one mean-value k-point, away from Γ, VASP relaxed eleven defect structures with PBEsol, and then, with r²SCAN+rVV10, the best at each charge that the defect held. A relaxation stops, often at its first step in the second functional, once it is predicted to gain under 4 meV more in the first or 8 meV in the second, and that gain is counted. One that runs out of steps may have up to 50 meV left. The size correction (after Kumagai and Oba) uses a static permittivity of 9.6 to 10.0 by axis.", "Each charge's spin was chosen at a k-point that splits degenerate levels, and in PBEsol unless another came close there, so a higher one may be the true one. Only its likeliest places were calculated, so a lower one may have been missed. Only the nearest neighbours are listed, so longer bonds may be left out.", "The remaining notes are on the crystal's structure and ground state.", "The gap in r²SCAN+rVV10 is typically 20 to 30% too narrow, by our tests.", "With spin–orbit coupling a gap in r²SCAN+rVV10 is usually too narrow, so it needn't be nearer the real one than the gap without."], "caution": "Some of these results are doubtful; see the notes after them.", "structure": {"cell": {"a": 6.141, "c": 11.774}, "sites": [["Cd", "4a", 0, 0, 0], ["Be", "4b", 0, 0, 0.5], ["Te", "8d", 0.3002, 0.25, 0.125]], "relaxed_in": "r²SCAN+rVV10", "starting_structure": "a calculated one from the Alexandria database"}, "values": {"host_band_gap_eV": 2.73, "stable_charges": [2, 1, 0, -2], "transition_levels": [{"charges": "+2/+1", "above_valence_band_eV": 1.12, "below_conduction_band_eV": 1.61}, {"charges": "+1/0", "above_valence_band_eV": 1.64, "below_conduction_band_eV": 1.09}, {"charges": "0/-2", "above_valence_band_eV": 2.46, "below_conduction_band_eV": 0.28}]}, "ground_state": {"method": "r²SCAN+rVV10", "program": "our DFT code", "energy_above_hull_meV_per_atom": 18, "magnetic_order": "none"}, "notes_on_the_results": {"notes": ["VASP then ran HSE06 on five of the defect's structures and on the perfect cell, with the atoms held. Those are the states that were stable in r²SCAN or might become so, and the hybrid hasn't tested any other charge. The valence-band top is the perfect cell's highest level, moved by r²SCAN's step from its k-point to the true top, and the gap of 2.7 eV is HSE06's by our DFT code. These values leave out spin–orbit coupling, which narrows the ground state's gap by 0.26 eV.", "As the Fermi level rises through the gap, the defect's charge goes from +2 to +1, then 0, then −2. (+2/+1) lies 1.12 eV above the valence-band top and 1.61 eV below the conduction-band bottom. (+1/0) lies 1.64 eV above the valence-band top and 1.09 eV below the conduction-band bottom. (0/−2) lies 2.46 eV above the valence-band top and 0.28 eV below the conduction-band bottom. It takes more than one electron at once (negative U), and there the charge −1 lies 0.13 eV higher.", "Counting from the valence-band top, the study from r²SCAN+rVV10's energies, in the same gap, has (+2/+1) at 1.03 eV; (+1/0) at 1.58 eV; (0/−2) at 2.38 eV.", "At a charge of +2, it has 4 Te at 2.79 Å, 3 Cd at 2.96 to 3.21 Å and 3 Be at 3.14 to 3.29 Å. At a charge of +1, with one unpaired electron and 43% of the atoms' spin on one Cd, it has 2 Be at 2.71 Å, 2 Cd at 2.81 Å and 5 Te at 3.00 to 3.15 Å. At a charge of 0, it has 2 Be at 2.64 to 2.68 Å, 2 Cd at 2.72 to 2.78 Å and 4 Te at 3.05 to 3.15 Å. At a charge of −2, it has 1 Be at 2.63 Å, 3 Cd at 2.73 to 3.04 Å and 1 Te at 2.94 Å, and one Cd atom has moved 1.6 Å towards it.", "That near the conduction-band bottom, and at so high a charge, (0/−2) may not lie in the gap at all, given the error of the correction for the cell's size.", "HSE06 often makes so wide a gap too narrow, by a few tenths of an eV or, in the widest, by over 2 eV, so levels may lie further from one edge or both than is given, and one just inside the true gap may be missed."], "on_the_method": {"known_error": "This sort of defect wasn't checked systematically, but donors' levels deeper than 0.1 eV were 0.3 eV from measured ones on average, and anion vacancies' 0.5 eV."}}, "run_times": {"this_property": ["Our DFT code, r²SCAN single point, 2 runs (8 atoms): 7 s (75 k-points) and 13 s (200 k-points) on 4 vCPUs (AMD EPYC).", "Our DFT code, r²SCAN single point with band energies, 3 runs (8 atoms, 75 k-points): from 10 s (bands at 9 k-points) to 19 s (bands at 49 k-points) on 4 vCPUs (AMD EPYC), summing to 39 s.", "Our DFT code, HSE06 single point with band energies (8 atoms, 75 k-points, bands at 3 k-points): 84 s on 16 vCPUs (AMD EPYC).", "Our DFT code, r²SCAN single point with band energies (8 atoms, 5×5×5 k-mesh, bands at 4 k-points): 8 s on 4 vCPUs (AMD EPYC).", "Our DFT code, r²SCAN DFPT Γ-point phonons, permittivity and Born charges with their ground state (8 atoms, 75 k-points, further k-points of its own for the field's response): 38 s on 16 vCPUs (AMD EPYC).", "pydefect, finite-size charge corrections, 17 runs: 2 to 4 s each on 4 vCPUs (Intel Xeon), summing to 37 s.", "Its runs, timed or not, include those on the perfect crystal, and the semilocal search for the defect's structures."]}}